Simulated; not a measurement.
{"formula": "RbMg4Bi2As", "space_group": "P4/mmm", "property": "orbital make-up of the electronic states", "method": {"name": "r²SCAN+rVV10, with Löwdin's projections of the states", "program": "our DFT code", "known_error": "In our tests on 61 crystals, our DFT code and VASP agreed within 0.05 eV on a centre and 1 point on a share nine times in ten, but another choice of orbitals often changes a share by 10 to 60% of itself, and typically moves a centre by 0.1 eV, or by 0.3 for an early metal's d and 0.7 for a metal's p."}, "notes": ["Our DFT code projects the states on free atoms' orbitals, made orthogonal by Löwdin's method, and our own script averages over energy, so counts and shares are approximate.", "A shell's centre is the mean energy of the middle 80% of its filled states, over all its element's atoms, and its marks are the means around their 10% and 90% points. Its count includes its share of the bonds, so a formally empty shell has one too.", "Energies are from the valence-band top, and states are counted down to −17 eV. A shell may have gaps between its marks, so its centre is a mean and needn't be a level. Weight in a distant band can pull a mark far out, and the centre too.", "The shares of the highest filled and the lowest empty state are means over any states that are degenerate with them. Those within 0.3 eV can differ, since a flatter band nearby can outweigh that state.", "These states are calculated without spin–orbit coupling, which would split Bi 6p and Rb 4p, and could mix or swap the make-up of the band edges.", "The remaining notes are on the crystal's structure and ground state.", "The ground state's two gaps alone don't show whether spin–orbit coupling has inverted the bands.", "Without spin–orbit coupling, the gap in r²SCAN+rVV10 of a compound of Pb, Bi or Po can be far wider than the real one, as it is in PbTe and Bi₂Te₃.", "With spin–orbit coupling a gap in r²SCAN+rVV10 is usually too narrow, unless the bands are inverted, so it needn't be nearer the real one than the gap without."], "caution": "Some of these results are doubtful; see the notes after them.", "structure": {"cell": {"a": 4.636, "c": 10.965}, "sites": [["Rb", "1a", 0, 0, 0], ["Mg", "4i", 0, 0.5, 0.3476], ["Bi", "2h", 0.5, 0.5, 0.1953], ["As", "1b", 0, 0, 0.5]], "relaxed_in": "r²SCAN+rVV10", "starting_structure": "a calculated one from the Open Quantum Materials Database"}, "values": {"filled_shells": {"Rb 4p": {"electrons_per_atom": 6.0, "centre_eV": -11.71, "lower_mark_eV": -11.8, "upper_mark_eV": -11.6}, "Bi 6s": {"electrons_per_atom": 1.9, "centre_eV": -10.13, "lower_mark_eV": -10.4, "upper_mark_eV": -7.9}, "Bi 6p": {"electrons_per_atom": 4.7, "centre_eV": -1.45, "lower_mark_eV": -3.1, "upper_mark_eV": -0.4}, "As 4s": {"electrons_per_atom": 1.8, "centre_eV": -11.02, "lower_mark_eV": -11.3, "upper_mark_eV": -8.2}, "As 4p": {"electrons_per_atom": 5.0, "centre_eV": -3.04, "lower_mark_eV": -4.4, "upper_mark_eV": -1.0}}, "shares_within_0.3_eV_of_the_valence_band_top_percent": {"Bi 6p": 83, "As 4p": 9, "the rest": 8}, "shares_within_0.3_eV_of_the_conduction_band_bottom_percent": {"Bi 6p": 13, "As 4s": 5, "As 4p": 1, "Bi 6s": 1, "the rest": 80}, "shares_of_the_highest_filled_state_percent": {"Bi 6p": 92, "the rest": 8}, "shares_of_the_lowest_empty_state_percent": {"Bi 6p": 17, "As 4s": 7, "Bi 6s": 2, "the rest": 74}}, "ground_state": {"method": "r²SCAN+rVV10", "program": "our DFT code", "energy_above_hull_meV_per_atom": 19, "magnetic_order": "none"}, "notes_on_the_results": {"notes": ["The highest energy at which Rb 4p holds most of the states is −11.62 eV, and the next band begins 0.15 eV above that.", "The rest of the states lies in shells that aren't named, such as most elements' outer s, or in no orbital, as between the atoms. At the conduction-band bottom it is so large that the named shells are a poor description. Most metals' empty p shells aren't projected on, so their neighbours' counts and shares take in part of that weight."]}, "run_times": {"this_property": ["Our DFT code, r²SCAN+rVV10 single point with density of states (8 atoms, 147 k-points, 720-point k-mesh for the density of states): 20 s on 16 vCPUs (Intel Xeon)."]}}